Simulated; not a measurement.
{"formula": "Pd3Pb2S2", "space_group": "R-3m", "property": "Seebeck coefficient against doping and temperature", "of": {"carriers": "electrons"}, "method": {"name": "Boltzmann equation at a constant relaxation time, on HSE06's bands with spin–orbit coupling, as our own script fitted them to its levels and r²SCAN's", "program": "The DFT code and BoltzTraP2 26.3.1", "known_error": "In our tests on five undoped semimetals at 300 K, it had the wrong sign in two, and missed the measured coefficients by 8 to 79 μV/K, while it gave another, Fe₂VAl, a false gap of about 1 eV. In later tests with the DFT code on ScAs and WSi₂, whose bands overlap by over 1 eV, it had the right signs, and missed their small coefficients by up to 7 μV/K. Our only test on a doped crystal whose bands overlap by over 0.1 eV in r²SCAN was Cu₃SbSe₄, which is really a semiconductor, and there it missed measured coefficients by up to 370 μV/K."}, "notes": ["BoltzTraP2 interpolated the bands from 788 k-points that symmetry leaves distinct, and misses further points near the edges by about 7 meV.", "Each mass is that of one parabolic band with as many electrons and the same conductivity or Seebeck coefficient. Those are of the electrons alone, and count the undoped crystal's own among them.", "The values without an axis are for grains of all orientations side by side.", "While one sign of carrier conducts, the coefficient depends on how the relaxation time changes with energy, and not on its length. The second set of values has scattering in proportion to the density of states, which in doped crystals missed measurements by more, nearly always falling short, and sometimes had the wrong sign. Among undoped semimetals it had the measured sign in CoSi, NbP, NbAs, TaAs and ScAs, but on r²SCAN's bands not in Fe₂VAl.", "Doping only moves the Fermi level in the static crystal's bands, which is crude at 10²¹ per cm³. Phonon drag and polarons are left out, and whether the crystal can be so doped or so heated isn't calculated."], "caution": "Some of these results are doubtful; see the notes after them.", "values": {"seebeck_coefficient_microvolt_per_K": null}, "structure": {"cell": {"a": 6.034, "c": 13.865}, "sites": [["Pd", "9d", 0.5, 0, 0.5], ["Pb", "3a", 0, 0, 0], ["Pb", "3b", 0, 0, 0.5], ["S", "6c", 0, 0, 0.2802]], "relaxed_in": "r²SCAN", "starting_structure": "a calculated one from the Open Quantum Materials Database"}, "ground_state": {"method": "r²SCAN", "program": "dft", "energy_above_hull_meV_per_atom": 9, "magnetic_order": "none"}, "notes_on_the_results": {"notes": ["The fit to HSE06's levels misses by more than our check allows. So the figures are only a guide, and aren't counted as this crystal's values.", "The bands are r²SCAN's, corrected by a fit to HSE06's own levels at 83 k-points. Near the edges the fit misses a point that is left out of it by about 51 meV, on average.", "The bands have an overlap of 0.23 eV, against an overlap of 0.17 eV in r²SCAN with spin–orbit coupling. A narrow gap or an overlap can change much with the method, and these results with it. HSE06 was made self-consistent on a thin k-mesh, which can widen a narrow gap by about 0.05 eV.", "Within 0.3 eV of their bottom, the conduction bands have minima at a point near k = (0, 0, 1.42) (2 valleys), at Γ (one valley, shared by 2 bands, 0.01 eV higher), at a point near k = (0.18, 0.14, 0) (6 valleys, 0.09 eV higher) and at a point near k = (0.15, 0, 0.86) (6 valleys, 0.11 eV higher). Here k is in the reciprocal axes of the conventional cell. Near the valence band's top the fit misses one of HSE06's own levels by 30 meV. Valleys with a barrier of under 15 meV between them count as one.", "If the real crystal has a gap, even HSE06 may leave it too narrow or closed, since the structure was relaxed without one, which can move the bonds that set it.", "The undoped crystal's own electrons and holes change the coefficient by 10 μV/K or more up to 10²⁰ per cm³ at 300 K, up to 10²¹ at 600 K and up to 10²¹ at 900 K, and the second set's often at heavier doping and lower temperature too. Those values hang on the overlap, and on giving electrons and holes the same relaxation time.", "The undoped values hang on the overlap, and the coefficient above all on the assumption that electrons and holes have the same relaxation time.", "The highest power factor is sought among the dopings of 10¹⁷ to 10²¹ per cm³ that give the coefficient the carriers' own sign, and leave the Fermi level within 0.5 eV of the overlap. At 600 and 900 K it is still rising at one of those limits. At 300, 600 and 900 K its coefficient is under 100 μV/K in size, so the carriers' own conduction of heat would leave a poor thermoelectric.", "The remaining notes are on the crystal's structure and ground state.", "The crystal lies 9 meV per atom above another structure of this formula, one built by analogy with a form of Pd₃Pb₂Te₂, in space group Pmmn."]}, "run_times": {"this_property": ["r²SCAN+SOC single point with band energies, 11 runs (7 atoms, 7×7×7 k-mesh): from 9 s (bands at 17 k-points) to 25 s (bands at 134 k-points) on 16 vCPUs (AMD EPYC), summing to 3.3 min.", "Gaussian-process model of a hybrid's correction to the bands, 5 runs: 2 to 3 s each on 4 vCPUs (AMD EPYC), summing to 11 s.", "HSE06+SOC single point with band energies, 4 runs (7 atoms, 3×3×3 k-mesh, light settings): from 65 s (bands at 23 k-points) to 77 s (bands at 18 k-points) on 16 vCPUs (AMD EPYC), summing to 4.8 min.", "BoltzTraP2, band interpolation and Boltzmann transport (7 atoms, 6 bands, 788 irreducible k-points): 34 s on 4 vCPUs (AMD EPYC).", "BoltzTraP2, band interpolation and search for valleys (7 atoms, 6 bands, 788 irreducible k-points): 33 s on 4 vCPUs (AMD EPYC).", "Together these used 2.3 vCPU-hours."]}}